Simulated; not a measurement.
{"formula": "RbOsO3", "space_group": "P6_3/mmc", "property": "electric field gradients and quadrupole couplings", "method": {"name": "r²SCAN", "program": "dft", "known_error": "These runs use the DFT code's usual PAW data, as the ground state did."}, "notes": ["The gradients are for atoms at rest. Vzz is the tensor's principal value of largest size. A coupling is the size of eQVzz/h, for the isotope's tabulated quadrupole moment Q (Stone, IAEA, INDC(NDS)-0833, 2021).", "Spin–orbit coupling is left out, which can move the gradients at and beside Os. In our tests it moved some heavy elements' by next to nothing, and Bi's in Bi₂Se₃ by over half.", "We haven't compared a gradient at Os with measurement, so the known error doesn't cover it.", "The gradients are those of the magnetic state, whose order, uneven filling of the orbitals or slight distortion can give a site a gradient or an asymmetry that the structure's symmetry forbids. Where it makes a site's atoms differ, the largest is given. An NQR line leaves out the hyperfine field of that order, which would split it.", "The gradient at Os depends on how its open d shell is filled, which spin–orbit coupling, left out here, can change. In our tests on four salts of Fe with nearly degenerate d orbitals, the splittings were mostly 1.6 to 3 times too large.", "The remaining notes are on the crystal's structure and ground state.", "With spin–orbit coupling a gap in r²SCAN is usually too narrow, so it needn't be nearer the real one than the gap without.", "The magnetic orders were compared without spin–orbit coupling, which is strong on Os, and can change which is lowest.", "r²SCAN can choose the wrong magnetic order, or give one to a crystal that really has none."], "caution": "The crystal's structure or ground state is in some doubt; see the notes after the results.", "values": {"sites": {"Rb": {"Vzz_1e21_V_per_m2": 2.46, "asymmetry": 0.0, "isotope": "87Rb", "quadrupole_coupling_size_MHz": 7.94, "highest_NQR_line_MHz": 3.97}, "Os": {"Vzz_1e21_V_per_m2": -12.6, "asymmetry": 0.0, "Vzz_axis": "along c", "isotope": "189Os", "quadrupole_coupling_size_MHz": 261, "highest_NQR_line_MHz": 131}, "O": {"Vzz_1e21_V_per_m2": -4.28, "asymmetry": 0.58, "isotope": "17O", "quadrupole_coupling_size_MHz": 2.65, "highest_NQR_line_MHz": 0.751}}}, "structure": {"cell": {"a": 6.118, "c": 5.154}, "sites": [["Rb", "2c", "1/3", "2/3", 0.25], ["Os", "2a", 0, 0, 0], ["O", "6h", 0.8596, 0.7192, 0.25]], "relaxed_in": "r²SCAN", "starting_structure": "a calculated one from the Alexandria database"}, "ground_state": {"method": "r²SCAN", "program": "dft", "energy_above_hull_meV_per_atom": 28, "magnetic_order": "antiferromagnetic"}, "notes_on_the_results": {"notes": ["By Löwdin's projections in the DFT code, Os's d orbitals hold 5.85 electrons, and dxy + dx²−y² − (dxz + dyz)/2 − dz² is +0.08, with z along the axis of Vzz. These counts move charge from anions to cations, so they compare only between sites with like neighbours, and to about 0.03 electron. A positive imbalance makes Vzz more positive, but uneven p orbitals, which aren't counted, often outweigh it.", "The remaining notes are on the crystal's structure and ground state.", "Without a U, the gap in r²SCAN of a compound with moments on an open d shell can be several times too narrow."]}, "run_times": {"this_property": ["r²SCAN single point with electric field gradients (20 atoms, 120 k-points, spin-polarised): 36 s on 4 vCPUs (Intel Xeon).", "r²SCAN single point (20 atoms, 120 k-points, spin-polarised): 35 s on 16 vCPUs (Intel Xeon).", "Together these used 12 vCPU-minutes."]}}